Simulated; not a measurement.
{"material": "amorphous GeO₂", "defect": "interstitial Ti", "method": "These results are calculated by density functional theory, in the hybrid HSE06 unless a key names another functional. The film is modelled by 6 periodic cells, with no surface, which were chosen from 11 for a low energy and a wide gap. First the learned potential PET-MAD-S 1.6 quenched them from the melt at about 60 K/ps, with springs to keep hot anions from pairing. r²SCAN then aged each by keeping whichever of over 100 local disturbances lowered it, and r²SCAN+rVV10 relaxed it to zero stress. Plain r²SCAN then relaxed its atoms once more. Each site is a random hollow of a cell. The film only relaxes about the defect, and isn't melted or annealed with it, so an impurity that was there during growth may be bonded otherwise. The search can move the defect by a bond or more, and to another place at each charge. Our plane-wave PAW DFT code relaxed each charge at fixed volume and spin, first in r²SCAN (500 eV) from distorted starts and from the neighbouring charges' structures, and then in HSE06 (450 eV) from the best of those, at the k-point (¼, ¼, ¼), with Γ too for the band edges. Spin–orbit coupling and zero-point motion are left out. Charged cells have Kumagai and Oba's correction, and vertical levels that of Gake et al., both in our own code, with the film's dielectric constants from perturbation theory in r²SCAN, at Γ in one to three of its cells. A carrier that is trapped away from the defect gets a point charge of its own, even in a neutral cell. Where such a neutral has one pair and no spin, the defect's point charge is shifted by the dipole of the ions' moves. With a distant carrier the correction is rough, and can be off by more than the error stated below.", "known_error": "In our tests, mostly on vacancies, H and main-group guests in oxides and nitrides, a site's thermodynamic level in HSE06 moved by 0.05 eV in VASP at the same structures (root mean square), by 0.2 in a cell four times as large, and by 0.2 with 60% more starts, which moved a mean of six sites by 0.1. Most hardly moved, and a few by 1 eV or more. Those starts moved HSE06's vertical levels by 0.4 eV, and formation energies in both HSE06 and r²SCAN by 0.2, apart from two sites in Si₃N₄. Where we compared them, HSE06's gaps of such cells lay from about 1.5 eV under measured ones (SiO₂ and AlN) to about 1 over (Nb₂O₅), so whether a level near an edge is in a real film's gap isn't settled.", "check_against_measurements": "In HSE06, eleven vertical levels in amorphous oxides were 0.9 eV from measured absorption, photoemission and detrapping energies (root mean square), which misses our bar of 0.6, though an absorption also has the attraction that these leave out. The error in a change was 1.2 eV, against 2.1 for predicting none. HSE06's thermodynamic levels in two silicate glasses failed against redox potentials in melts: under 80% of pairs were in order, and changes were worse than predicting none. A melt compensates each charge and these cells don't, and the errors follow the defect's charge, by about 1 eV for each unit.", "definitions": "A level is the Fermi level at which two relaxed charges are equal in energy, whatever barrier lies between them. A vertical level keeps the atoms of its first charge, and has no attraction between electron and hole. Each method's edges are its own highest filled and lowest empty levels of the same cell with nothing added. They can be tail states, and they and the film's own traps can lie on the miscoordinated atoms that a fast quench leaves. U is the level at which a charge gains an electron less that at which it loses one. It is given only at sites where every carrier is on or beside the defect, and the spin on the Ti changes in both steps with no bond between anions made or broken, so its mean needn't be the difference of the mean levels. A carrier counts as spread if under about half of it lies in a sphere of 15 atoms' volume. So small a cell can't hold a shallow, hydrogen-like state. A state with no unpaired electron is spin-restricted. Each method has its own state of each charge, which is the lowest that it found before any correction, except that one with a spread carrier has to be 0.7 eV lower to count, and one with a carrier trapped elsewhere 0.5 eV. Charges that weren't tried can be lower, as the film itself can trap further carriers. A bond is any contact within 0.45 Å of the covalent radii's sum that no third atom bridges at over 80°. But two cations, or two anions, that have two N or O neighbours in common count as bonded only if they share a filled orbital near the gap. Formation energies have the Fermi level at the method's own valence edge, and exchange atoms with ω-Ti. They leave out what the glass itself gained, where undoing the defect shows a gain. If the Ti held all the change, its formal valence would be the charge. An atom's spin or share is that in its Voronoi cell. Where a state lists contacts between the film's cations, two that have an N or O neighbour in common appear only if they share a filled orbital near the gap. A real bond can be missing from that list.", "charges_tried": ["+2", "+1", "0"], "charges_left_out_as_too_large_for_the_cell": ["+4", "+3"], "site": "6 of 6", "place_angstrom": [4.25, 0.47, 3.97], "the_host_cells_atoms_by_number_of_bonds_in_r2scan": {"Ge": {"4": 36}, "O": {"2": 72}}, "structure_before_relaxing_made_from_the_r2scan_host": {"lattice_angstrom": [[12.216, -0.336, -0.375], [-0.352, 12.298, 0.174], [-0.378, 0.186, 11.481]], "positions_angstrom": {"Ge1": [4.86, 0.44, 0.19], "Ge2": [6.83, 8.52, 10.1], "Ge3": [-0.54, 3.35, 10.43], "Ge4": [0.73, 9.36, 10.86], "Ge5": [4.32, 2.21, 8.97], "Ge6": [9.07, 8.0, 1.31], "Ge7": [1.39, 0.42, 5.83], "Ge8": [5.92, 10.61, 8.27], "Ge9": [1.84, 3.31, 5.37], "Ge10": [2.24, 6.26, 4.77], "Ge11": [1.4, 2.48, 8.1], "Ge12": [11.34, 9.26, 7.46], "Ge13": [0.03, 0.58, 3.05], "Ge14": [2.13, 7.08, 8.0], "Ge15": [7.05, 9.04, 5.98], "Ge16": [1.27, 8.75, 3.51], "Ge17": [6.58, 1.39, 7.22], "Ge18": [6.08, 2.75, 1.65], "Ge19": [10.29, 5.98, 3.48], "Ge20": [3.29, 4.46, 1.14], "Ge21": [4.14, 5.23, 9.86], "Ge22": [1.81, 9.72, 6.42], "Ge23": [4.03, 10.02, 10.54], "Ge24": [-0.35, 6.58, 10.3], "Ge25": [3.63, 7.49, 2.4], "Ge26": [1.88, 1.79, 1.03], "Ge27": [6.91, 4.95, 11.27], "Ge28": [7.38, 5.02, 2.96], "Ge29": [11.21, 3.07, 3.67], "Ge30": [9.01, 1.97, 5.55], "Ge31": [6.43, 7.96, 3.19], "Ge32": [9.42, 6.96, 6.29], "Ge33": [11.46, 10.01, 1.29], "Ge34": [9.22, 1.82, 8.48], "Ge35": [9.28, 11.52, 6.87], "Ge36": [8.71, 6.24, 9.04], "O37": [11.63, 1.87, 2.5], "O38": [2.03, 3.4, 1.7], "O39": [2.29, 3.55, 7.04], "O40": [2.88, 4.55, 10.86], "O41": [0.54, 10.41, 0.48], "O42": [0.18, 3.42, 8.85], "O43": [-0.02, 9.72, 9.33], "O44": [9.75, 2.62, 7.01], "O45": [10.88, 11.55, 1.84], "O46": [1.59, 0.6, 2.27], "O47": [3.52, 6.52, 8.88], "O48": [2.37, 8.69, 2.14], "O49": [0.56, 1.89, -0.12], "O50": [5.15, 1.23, 10.16], "O51": [9.58, 0.33, 5.34], "O52": [1.99, 6.26, 6.47], "O53": [7.41, 7.42, 8.84], "O54": [8.11, 7.6, -0.08], "O55": [2.33, 1.67, 4.97], "O56": [-0.35, 4.98, 11.04], "O57": [7.47, 2.04, 8.59], "O58": [10.27, 6.95, 2.03], "O59": [6.99, 3.31, 3.04], "O60": [6.51, 3.29, 11.62], "O61": [4.78, 3.91, 1.82], "O62": [9.41, 0.08, 8.22], "O63": [2.63, 1.84, 9.15], "O64": [5.15, 8.23, 2.01], "O65": [6.4, 11.95, 7.29], "O66": [4.89, 1.72, 7.39], "O67": [8.73, 5.37, 3.98], "O68": [9.08, 5.65, 7.42], "O69": [2.01, 11.43, 6.69], "O70": [8.31, 10.18, 6.35], "O71": [6.22, 6.23, 3.46], "O72": [10.04, 9.28, 0.63], "O73": [10.02, 8.15, 7.45], "O74": [4.78, 3.89, 8.95], "O75": [5.81, 9.23, 7.19], "O76": [5.75, 1.04, 1.59], "O77": [2.24, 9.49, 4.76], "O78": [9.56, 2.81, 4.15], "O79": [-0.15, 12.2, 4.83], "O80": [3.34, 1.26, 0.28], "O81": [10.88, 10.87, 7.05], "O82": [10.2, 6.75, 9.81], "O83": [3.65, 7.04, 4.11], "O84": [11.3, 4.65, 2.97], "O85": [0.3, 7.75, 11.42], "O86": [0.6, 6.76, 8.8], "O87": [2.43, 4.57, 4.33], "O88": [7.99, 8.47, 2.6], "O89": [8.1, 4.91, 10.01], "O90": [4.17, 11.19, 11.86], "O91": [10.01, 2.49, 9.87], "O92": [5.13, 8.65, 10.6], "O93": [2.62, 8.74, 7.64], "O94": [0.89, 7.09, 3.99], "O95": [7.26, 2.0, 5.72], "O96": [0.08, 3.34, 5.4], "O97": [2.45, 9.33, 10.61], "O98": [4.36, 10.87, 9.03], "O99": [10.63, 6.73, 5.05], "O100": [-0.19, 9.58, 3.14], "O101": [7.88, 5.41, 1.32], "O102": [7.87, 7.52, 5.71], "O103": [6.14, 9.1, 4.48], "O104": [7.12, 10.16, 9.5], "O105": [0.17, 9.12, 6.52], "O106": [5.48, 5.87, 10.8], "O107": [0.64, 1.18, 7.22], "O108": [3.06, 6.14, 1.46], "Ti109": [4.25, 0.47, 3.97]}}, "gap_in_hse06_ev": 5.16, "gap_in_r2scan_ev": 3.88, "levels": [{"charges": "+2/+1", "above_valence_edge_in_hse06_ev": null, "below_conduction_edge_in_hse06_ev": null, "notes_on_hse06": ["Here there is no value, as our model of point charges can't reliably place the carriers of charge +1."]}, {"charges": "+1/0", "above_valence_edge_in_hse06_ev": null, "below_conduction_edge_in_hse06_ev": null, "notes_on_hse06": ["Here there is no value, as our model of point charges can't reliably place the carriers of charge +1 and 0."]}], "states_in_hse06": [{"charge": "+2", "unpaired_electrons": 2, "carriers": "on or beside the defect", "lowest_of_the_charges_tried_at_fermi_levels": "unknown, as one charge has no reliable energy", "formation_energy_in_r2scan_ev": -5.95, "correction_included_in_hse06_ev": 1.59, "bonds_of_the_added_Ti": "O at 2.12, O at 2.17, O at 2.22, O at 2.22, O at 2.22 Å", "atoms_with_most_spin": [{"atom": "Ti109", "spin": 1.79}], "other_minima": [{"uncorrected_energy_over_this_in_hse06_ev": -0.49, "unpaired_electrons": 2, "carriers": "some trapped elsewhere in the film"}], "unpaired_electrons_tried_in_either_method": [0, 2], "starts": {"HSE06": 4, "r²SCAN": 15}, "largest_force_ev_per_angstrom": 0.026, "relaxed_positions_of_atoms_that_moved_over_0.15_angstrom": {"Ge1": [4.75, 0.37, 0.25], "Ge3": [-0.82, 3.26, 10.46], "Ge7": [1.59, 0.4, 5.85], "Ge9": [1.55, 3.45, 5.71], "Ge11": [1.27, 2.34, 8.31], "Ge13": [0.06, 0.7, 3.15], "Ge17": [6.35, 1.31, 7.24], "Ge20": [3.34, 4.54, 0.92], "Ge21": [4.24, 5.23, 9.68], "Ge26": [1.78, 1.79, 0.87], "Ge29": [10.98, 3.08, 3.83], "Ge30": [8.8, 1.99, 5.69], "Ge34": [8.91, 1.84, 8.62], "Ge35": [9.16, 11.57, 7.03], "O37": [11.38, 1.84, 2.69], "O38": [2.07, 3.46, 1.48], "O39": [2.03, 3.62, 7.34], "O40": [3.02, 4.48, 10.7], "O42": [-0.22, 2.95, 8.86], "O43": [0.17, 9.61, 9.24], "O44": [9.41, 2.69, 7.17], "O45": [11.26, 11.69, 1.71], "O46": [1.68, 1.19, 2.55], "O47": [3.56, 6.49, 8.73], "O49": [0.33, 1.85, -0.02], "O50": [5.01, 1.33, 10.32], "O51": [9.5, 0.4, 5.53], "O55": [2.33, 1.91, 5.15], "O56": [-0.34, 4.88, 10.91], "O57": [7.16, 1.98, 8.65], "O61": [4.51, 3.65, 1.93], "O62": [9.16, 0.12, 8.36], "O63": [2.54, 1.97, 9.4], "O65": [6.26, 11.89, 7.27], "O66": [4.65, 1.55, 7.47], "O69": [2.32, 11.4, 6.41], "O71": [6.23, 6.3, 3.33], "O72": [10.05, 9.44, 0.73], "O74": [4.8, 3.85, 8.8], "O76": [5.51, 1.1, 1.68], "O77": [2.28, 9.2, 4.77], "O78": [9.34, 2.87, 4.31], "O79": [0.02, 12.26, 4.86], "O80": [3.04, 0.76, 0.36], "O81": [10.74, 10.99, 7.41], "O83": [3.65, 6.78, 3.93], "O85": [0.35, 7.65, 11.32], "O86": [0.62, 6.57, 8.72], "O87": [2.26, 4.42, 4.42], "O91": [9.71, 2.49, 10.03], "O94": [0.85, 7.0, 3.87], "O95": [7.04, 1.96, 5.77], "O96": [-0.16, 3.3, 5.59], "O97": [2.53, 9.24, 10.71], "O105": [0.11, 9.54, 6.43], "O107": [0.87, 0.99, 7.3], "O108": [3.27, 6.2, 1.21], "Ti109": [3.06, 2.67, 3.31]}}, {"charge": "+1", "unpaired_electrons": 1, "carriers": "some trapped elsewhere in the film", "lowest_of_the_charges_tried_at_fermi_levels": "unknown, as one charge has no reliable energy", "bonds_of_the_added_Ti": "O at 1.81, O at 2.02, O at 2.14, O at 2.18, O at 2.22, O at 2.56 Å", "atoms_with_most_spin": [{"atom": "Ti109", "spin": 0.92}], "trapped_pairs": [{"what": "a pair of electrons", "mainly_on": [{"atom": "Ge26", "share": 0.49, "from_the_added_atom_angstrom": 3.6, "bonds": "O at 1.84, O at 1.89, O at 2.04 Å"}, {"atom": "O49", "share": 0.15, "from_the_added_atom_angstrom": 3.3, "bonds": "Ge at 1.72, Ge at 1.89 Å"}, {"atom": "O80", "share": 0.14, "from_the_added_atom_angstrom": 3.4, "bonds": "Ge at 1.72, Ge at 1.84 Å"}]}], "other_minima": [{"uncorrected_energy_over_this_in_hse06_ev": 0.22, "unpaired_electrons": 1}, {"uncorrected_energy_over_this_in_hse06_ev": 2.64, "unpaired_electrons": 1, "carriers": "some spread over the cell"}], "unpaired_electrons_tried_in_either_method": [1, 3], "starts": {"HSE06": 4, "r²SCAN": 16}, "largest_force_ev_per_angstrom": 0.01, "relaxed_positions_of_atoms_that_moved_over_0.15_angstrom": {"Ge7": [1.88, 0.37, 5.55], "Ge9": [1.3, 4.55, 6.12], "Ge10": [1.83, 5.78, 3.42], "Ge11": [1.44, 2.23, 8.04], "Ge13": [0.33, 0.57, 2.97], "Ge14": [1.96, 7.02, 7.84], "Ge15": [7.11, 9.02, 6.2], "Ge16": [1.27, 8.65, 3.32], "Ge18": [5.62, 2.85, 1.77], "Ge20": [3.21, 4.74, 0.99], "Ge21": [4.04, 5.22, 9.71], "Ge22": [1.89, 9.66, 6.21], "Ge24": [-0.43, 6.59, 10.15], "Ge25": [3.78, 7.57, 2.16], "Ge26": [1.77, 0.77, 0.1], "Ge27": [6.65, 5.11, 11.27], "Ge28": [7.16, 5.17, 3.0], "Ge29": [11.28, 3.11, 3.95], "Ge30": [9.03, 1.79, 5.53], "Ge31": [6.45, 8.21, 3.36], "Ge35": [9.29, 11.47, 7.11], "O37": [12.36, 1.99, 3.08], "O38": [1.73, 4.77, 1.95], "O39": [2.14, 3.68, 7.33], "O41": [0.4, 10.26, 0.34], "O42": [0.0, 2.66, 8.86], "O43": [0.3, 9.58, 9.16], "O45": [11.12, 11.71, 1.71], "O46": [1.82, 0.95, 2.14], "O47": [3.32, 6.38, 8.67], "O48": [2.33, 8.53, 1.93], "O49": [0.8, 2.38, 0.21], "O50": [5.3, 1.23, 10.11], "O51": [9.55, 0.12, 5.48], "O52": [1.62, 6.23, 6.3], "O55": [2.74, 1.63, 4.67], "O56": [-0.31, 4.96, 10.67], "O58": [10.12, 6.91, 2.06], "O59": [6.43, 3.59, 3.12], "O60": [5.76, 3.67, 11.71], "O61": [3.93, 3.46, 2.03], "O62": [9.37, 0.12, 8.38], "O63": [2.71, 1.62, 9.03], "O64": [5.15, 8.61, 2.26], "O67": [8.64, 5.14, 3.89], "O69": [2.43, 11.32, 6.37], "O70": [8.38, 10.04, 6.76], "O71": [6.19, 6.48, 3.6], "O72": [9.92, 9.42, 0.78], "O73": [10.25, 8.08, 7.44], "O75": [5.81, 9.21, 7.36], "O77": [2.31, 9.2, 4.58], "O78": [9.7, 2.44, 4.06], "O79": [0.3, 12.04, 4.63], "O80": [3.49, 1.42, 0.24], "O81": [10.9, 10.92, 7.38], "O83": [3.37, 6.58, 3.57], "O85": [0.42, 7.64, 11.26], "O86": [0.41, 6.74, 8.6], "O87": [1.95, 4.37, 4.46], "O88": [8.02, 8.59, 2.72], "O89": [8.0, 4.95, 10.18], "O93": [2.56, 8.61, 7.43], "O94": [0.63, 7.02, 3.59], "O96": [-0.28, 3.86, 5.9], "O97": [2.52, 9.38, 10.74], "O99": [10.53, 6.58, 5.06], "O101": [7.57, 5.53, 1.34], "O103": [6.26, 9.27, 4.7], "O105": [0.18, 9.42, 6.33], "O106": [5.42, 6.02, 10.43], "O107": [0.96, 1.13, 6.8], "O108": [4.0, 6.29, 0.98], "Ti109": [2.26, 2.61, 3.22]}}, {"charge": "0", "unpaired_electrons": 0, "carriers": "some trapped elsewhere in the film", "lowest_of_the_charges_tried_at_fermi_levels": "unknown, as one charge has no reliable energy", "bonds_of_the_added_Ti": "O at 1.67, O at 1.80, O at 1.94, O at 2.27, O at 2.30 Å", "trapped_pairs": [{"what": "a pair of electrons", "mainly_on": [{"atom": "Ge13", "share": 0.44, "from_the_added_atom_angstrom": 3.6, "bonds": "O at 1.84, O at 1.85 Å"}, {"atom": "O79", "share": 0.13, "from_the_added_atom_angstrom": 3.4, "bonds": "Ge at 1.72, Ge at 1.84 Å"}, {"atom": "O45", "share": 0.12, "from_the_added_atom_angstrom": 3.9, "bonds": "Ge at 1.71, Ge at 1.85 Å"}]}, {"what": "a pair of electrons", "mainly_on": [{"atom": "Ge26", "share": 0.45, "from_the_added_atom_angstrom": 3.4, "bonds": "O at 1.89, O at 1.91, O at 1.95 Å"}, {"atom": "O80", "share": 0.13, "from_the_added_atom_angstrom": 3.6, "bonds": "Ge at 1.72, Ge at 1.89 Å"}, {"atom": "O49", "share": 0.12, "from_the_added_atom_angstrom": 3.1, "bonds": "Ge at 1.71, Ge at 1.91 Å"}]}], "unpaired_electrons_tried_in_either_method": [0, 2, 4], "starts": {"HSE06": 3, "r²SCAN": 15}, "largest_force_ev_per_angstrom": 0.027, "relaxed_positions_of_atoms_that_moved_over_0.15_angstrom": {"Ge1": [4.83, 0.55, 0.08], "Ge3": [-0.52, 3.19, 10.49], "Ge4": [0.85, 9.2, 10.74], "Ge5": [4.27, 2.07, 8.88], "Ge6": [9.09, 8.2, 1.35], "Ge7": [1.65, 0.32, 5.47], "Ge9": [1.3, 4.52, 6.16], "Ge10": [1.87, 5.8, 3.55], "Ge11": [1.31, 2.09, 8.02], "Ge13": [-0.91, 0.32, 3.5], "Ge14": [1.95, 7.06, 7.8], "Ge15": [7.1, 9.08, 6.15], "Ge16": [1.26, 8.62, 3.33], "Ge18": [5.44, 2.86, 1.78], "Ge19": [10.08, 5.92, 3.48], "Ge20": [3.11, 4.78, 1.06], "Ge21": [3.91, 5.21, 9.74], "Ge22": [1.84, 9.68, 6.19], "Ge24": [-0.45, 6.55, 10.01], "Ge25": [3.83, 7.51, 2.26], "Ge26": [1.64, 0.83, 0.29], "Ge27": [6.54, 5.06, 11.23], "Ge28": [7.1, 5.2, 2.92], "Ge29": [11.31, 3.2, 3.96], "Ge31": [6.49, 8.34, 3.26], "Ge33": [11.61, 10.08, 1.18], "Ge35": [9.3, 11.48, 7.15], "Ge36": [8.58, 6.17, 9.16], "O37": [12.37, 2.07, 3.17], "O38": [1.65, 5.01, 1.98], "O39": [1.94, 3.65, 7.49], "O40": [2.67, 4.64, 10.86], "O41": [0.62, 10.19, 0.36], "O42": [-0.03, 2.26, 9.08], "O43": [0.25, 9.61, 9.17], "O45": [11.41, 11.73, 1.6], "O46": [2.08, 1.1, 2.18], "O47": [3.23, 6.43, 8.76], "O48": [2.33, 8.38, 1.95], "O49": [0.78, 2.53, 0.37], "O51": [9.54, 0.21, 5.57], "O52": [1.77, 6.18, 6.3], "O55": [2.63, 1.58, 4.73], "O56": [-0.23, 4.87, 10.25], "O58": [10.05, 6.95, 2.08], "O59": [6.27, 3.67, 3.08], "O60": [5.58, 3.67, 11.7], "O61": [3.74, 3.42, 2.08], "O62": [9.41, 0.07, 8.46], "O63": [2.69, 1.36, 8.77], "O64": [5.09, 8.68, 2.26], "O67": [8.55, 5.16, 3.85], "O69": [2.23, 11.35, 6.45], "O70": [8.38, 10.08, 6.72], "O71": [6.23, 6.61, 3.47], "O72": [10.08, 9.43, 0.66], "O73": [10.16, 8.08, 7.47], "O74": [4.45, 3.8, 8.91], "O76": [5.61, 1.15, 1.59], "O77": [2.29, 9.3, 4.55], "O78": [9.71, 2.58, 4.19], "O79": [0.22, 11.91, 4.52], "O80": [3.4, 1.48, -0.01], "O81": [10.91, 10.88, 7.3], "O82": [10.09, 6.64, 9.9], "O83": [3.43, 6.57, 3.7], "O85": [0.4, 7.55, 11.16], "O86": [0.33, 6.88, 8.46], "O87": [1.94, 4.31, 4.5], "O88": [8.02, 8.82, 2.59], "O89": [7.88, 4.88, 10.13], "O91": [9.97, 2.49, 10.04], "O92": [5.21, 8.76, 10.75], "O93": [2.58, 8.63, 7.37], "O94": [0.67, 7.02, 3.79], "O96": [-0.35, 4.06, 5.93], "O97": [2.57, 9.21, 10.63], "O99": [10.44, 6.61, 5.06], "O100": [-0.17, 9.49, 2.98], "O101": [7.55, 5.46, 1.26], "O103": [6.31, 9.38, 4.63], "O105": [0.14, 9.28, 6.33], "O106": [5.34, 5.99, 10.37], "O107": [0.72, 1.2, 6.67], "O108": [4.13, 6.2, 1.13], "Ti109": [2.07, 2.4, 3.23]}}]}